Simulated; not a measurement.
{"formula": "Cu2FeSn3S8", "space_group": "R-3m", "property": "magnetic moments under pressure", "method": {"name": "r²SCAN, from cells of slightly less and more volume with the shape and atoms relaxed, at 0 K", "program": "dft", "known_error": "In our tests of r²SCAN on three strongly magnetic metals, the net moment's fall with pressure was within 12% of the measured one in two of them, but three times too small in YFe₂, and in 29 crystals whose d ln m/d ln V was 1 or more, another meta-GGA found no magnetic order in half, and typically differed by a factor of two in the rest."}, "notes": ["The values leave out spin–orbit coupling.", "The remaining notes are on the crystal's structure and ground state.", "A non-collinear magnetic order, of which none was calculated, may be lower.", "r²SCAN can give a metal moments that are too large, or that the real one lacks, and can choose the wrong order."], "caution": "Some of these results are doubtful; see the notes after them.", "structure": {"cell": {"a": 7.367, "c": 17.865}, "sites": [["Cu", "6c", 0, 0, 0.3855], ["Fe", "3a", 0, 0, 0], ["Sn", "9d", 0.5, 0, 0.5], ["S", "6c", 0, 0, 0.2515], ["S", "18h", 0.1584, 0.8416, 0.0823]], "relaxed_in": "r²SCAN", "starting_structure": "a calculated one from the Materials Project"}, "values": {"log_moment_slope_with_log_volume": null, "hydrostatic_bulk_modulus_GPa": null}, "ground_state": {"method": "r²SCAN", "program": "dft", "energy_above_hull_meV_per_atom": 6, "magnetic_order": "antiferromagnetic"}, "notes_on_the_results": {"notes": ["Under pressure the cell has a strain that costs next to nothing, so no slope is given.", "Its elastic constants didn't settle whether the structure is mechanically stable, and these results are for it with its symmetry kept.", "The remaining notes are on the crystal's structure and ground state.", "In its magnetic order, a distortion shifts atoms by up to 0.02 Å, which is averaged out in the structure that is given.", "The ground state's bands, in r²SCAN, touch or overlap only slightly, and that functional can close a real gap.", "Spin–orbit coupling takes the ground state's density of states at the Fermi level from 0.04 to 0.14 per eV per atom."]}, "run_times": {"this_property": ["r²SCAN relaxation in a fixed cell, 5 runs (28 atoms, 160 k-points, spin-polarised): from 2.0 min (2 steps) to 16 min (4 steps) on 16 vCPUs (AMD EPYC), summing to 32 min."]}}